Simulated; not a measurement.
{"formula": "NiPdTe", "space_group": "Pnma", "property": "plasma frequency and Fermi velocity", "method": {"name": "r²SCAN", "program": "The DFT code and BoltzTraP2 26.3.1", "known_error": "In our tests on 28 metals, its plasma frequencies missed the measured ones by 13% in the median and were mostly too high, most of all in the magnets Fe and FeSn, at 1.7 and 2.6 times the measured."}, "notes": ["BoltzTraP2 interpolated the bands from 450 irreducible k-points. The sums over the Fermi surface are at 300 K, without spin–orbit coupling. The plasma frequency is Drude's, unscreened. All electrons are taken to have one mean free path λ, which isn't calculated. Correlations that make electrons heavier are left out."], "values": {"plasma_frequency_eV": 3.54, "rms_fermi_velocity_1e5_m_per_s": 3.98, "resistivity_times_mean_free_path_1e-16_ohm_m2": 17.5, "lowest_plasma_frequency_eV": 3.08, "highest_plasma_frequency_eV": 4.29, "resistivity_times_mean_free_path_along_best_axis_1e-16_ohm_m2": 12.9, "resistivity_times_mean_free_path_along_worst_axis_1e-16_ohm_m2": 24.3}, "structure": {"cell": {"a": 8.371, "b": 3.802, "c": 6.269}, "sites": [["Ni", "4c", 0.1058, 0.25, 0.011], ["Pd", "4c", 0.4145, 0.25, 0.8464], ["Te", "4c", 0.3441, 0.25, 0.2619]], "relaxed_in": "r²SCAN", "starting_structure": "a calculated one from the Materials Project"}, "ground_state": {"method": "r²SCAN", "program": "dft", "energy_above_hull_meV_per_atom": 28, "magnetic_order": "none"}, "notes_on_the_results": {"notes": ["The plasma frequency is 4.29 eV along b, 3.12 along c and 3.08 along a, with a root mean square of 3.54.", "The resistivity times λ is 12.9 × 10⁻¹⁶ Ω m² along b, 18.9 along c and 24.3 along a, with a harmonic mean of 17.5."]}, "run_times": {"this_property": ["r²SCAN single point with band energies, 5 runs (12 atoms, 240 k-points): from 13 s (bands at 75 k-points) to 21 s (bands at 450 k-points) on 16 vCPUs (AMD EPYC), summing to 84 s.", "BoltzTraP2, band interpolation and Boltzmann transport, 3 runs (12 atoms, 8 bands): from 3 s (75 irreducible k-points) to 5 s (450 irreducible k-points) on 4 vCPUs, summing to 11 s.", "Together these used 23 vCPU-minutes."]}}